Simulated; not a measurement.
{"series": "On surfaces of HfO₂ that end in a halide, a metal atom takes 1 Br in exchange for the surface's halide", "what_changes": "the face or the site", "about": "These values are gathered from the members' own records, and the series may have further members that aren't given here. A pair of members is compared in the methods that have both. The methods disagree on it if two put it in opposite orders, each by more than any stated margin, and it's otherwise too close to tell if one is within that margin. Signs are counted likewise. A percentage is null where the mean size is within the margin. Agreement between methods doesn't show that they're right.", "quantities": [{"quantity": "the energy to take up the last ligand from its acid, in eV", "methods_and_checks": ["A model of a step in thermal atomic layer etching. Materials and reagents are varied systematically, so this pair needn't be a known or workable etch. Each value is the energy of its equation's right side less the left, so a large positive one is a very unfavourable step. What isn't in square brackets is a gas. Each gas is the one written molecule, though some would condense or form dimers, as those of Al and Ga do strongly. Plane-wave PAW DFT, with no zero-point terms. Learned potentials proposed the structures, r²SCAN+rVV10 converged them, and any other method is a single point on those. RPBE has no dispersion term, so can put a state that dispersion binds, as it does a large adsorbed molecule, far too high. This sort missed our check against the temperatures at which chlorosilanes and TiCl₄ begin to etch fluoride powders, which tests only an order. Over 17 cases, the energy of an atom's whole removal from one flat face in r²SCAN+rVV10 put 28 of 38 like pairs (74%) in the measured order, where the mark was 75% and chance gives 50%. Those cases rest on seven slabs, and no other ligand or sort of surface was tested. With two or more ligands on the atom, one search alone can miss a far lower form. "], "members": [{"member": "amorphous HfO₂ with 6.7 F per nm²", "note": "[surface] + HBr → [Hf with 1 Br] + HF. It starts from a rebuilt surface, 0.21 eV below the prepared one in r²SCAN+rVV10, in which the Hf atom has 5 F and 1 O as neighbours. An O and an F beside that atom have traded sites. The whole face can rebuild to a lower form. Its own record lists a doubt.", "r²SCAN+rVV10": 0.17, "HSE06-D3(BJ)": -0.06, "rev-vdW-DF2": 0.16, "RPBE": 0.26, "ωB97M-V": 0.15}, {"member": "chlorinated monoclinic HfO₂(-111), with 9.2 Cl per nm²", "note": "[surface] + HBr → [Hf with 1 Br] + HCl. It starts from a rebuilt surface, 0.76 eV below the prepared one in r²SCAN+rVV10, in which the Hf atom has already come out onto the surface, 3.2 Å from its site, and has 5 Cl and 1 O as neighbours. Some O and Cl have also changed sites. Its own record lists a doubt.", "r²SCAN+rVV10": 0.01, "HSE06-D3(BJ)": -0.06, "rev-vdW-DF2": 0.02, "RPBE": 0.07, "ωB97M-V": -0.01}, {"member": "fluorinated monoclinic HfO₂(-111), with 18.3 F per nm²", "note": "[surface] + HBr → [Hf with 1 Br] + HF. It starts from a rebuilt surface, 1.19 eV below the prepared one in r²SCAN+rVV10, in which the Hf atom has already come out onto the surface, 6.3 Å from its site, and has 6 F as neighbours. An O and an F have also traded sites 8 Å from that atom, which gives 0.2 eV of that gain. The whole face can rebuild to a lower form. Its own record lists a doubt.", "r²SCAN+rVV10": 0.22, "HSE06-D3(BJ)": 0.1, "rev-vdW-DF2": 0.27, "RPBE": 0.34, "ωB97M-V": 0.2}], "agreement": {"margin": 0.03, "all methods but RPBE": {"on_each_member's_sign": {"agree": 1, "disagree": 1, "too_close_to_tell": 1}, "on_each_pair's_order": {"agree": 2, "disagree": 0, "too_close_to_tell": 1}}, "all methods": {"on_each_member's_sign": {"agree": 1, "disagree": 2}, "on_each_pair's_order": {"agree": 2, "disagree": 0, "too_close_to_tell": 1}}, "HSE06-D3(BJ) against r²SCAN+rVV10": {"on_each_member's_sign": {"agree": 1, "disagree": 1, "too_close_to_tell": 1}, "on_each_pair's_order": {"agree": 2, "disagree": 0, "too_close_to_tell": 1}, "mean_difference": -0.14, "mean_absolute_difference_as_percent_of_the_mean_size": 105.0, "mean_absolute_difference_in_changes_between_members_as_percent_of_their_mean_size": 76.2}, "rev-vdW-DF2 against r²SCAN+rVV10": {"on_each_member's_sign": {"agree": 2, "disagree": 0, "too_close_to_tell": 1}, "on_each_pair's_order": {"agree": 3, "disagree": 0}, "mean_difference": 0.0167, "mean_absolute_difference_as_percent_of_the_mean_size": 17.5, "mean_absolute_difference_in_changes_between_members_as_percent_of_their_mean_size": 28.6}, "ωB97M-V against r²SCAN+rVV10": {"on_each_member's_sign": {"agree": 2, "disagree": 0, "too_close_to_tell": 1}, "on_each_pair's_order": {"agree": 3, "disagree": 0}, "mean_difference": -0.02, "mean_absolute_difference_as_percent_of_the_mean_size": 15.0, "mean_absolute_difference_in_changes_between_members_as_percent_of_their_mean_size": 0.0}, "RPBE against r²SCAN+rVV10": {"on_each_member's_sign": {"agree": 2, "disagree": 0, "too_close_to_tell": 1}, "on_each_pair's_order": {"agree": 3, "disagree": 0}, "mean_difference": 0.09, "mean_absolute_difference_as_percent_of_the_mean_size": 67.5, "mean_absolute_difference_in_changes_between_members_as_percent_of_their_mean_size": 28.6}}}, {"quantity": "the energy for the atom to leave with its ligands, in eV", "methods_and_checks": ["A model of a step in thermal atomic layer etching. Materials and reagents are varied systematically, so this pair needn't be a known or workable etch. Each value is the energy of its equation's right side less the left, so a large positive one is a very unfavourable step. What isn't in square brackets is a gas. Each gas is the one written molecule, though some would condense or form dimers, as those of Al and Ga do strongly. Plane-wave PAW DFT, with no zero-point terms. Learned potentials proposed the structures, r²SCAN+rVV10 converged them, and any other method is a single point on those. RPBE has no dispersion term, so can put a state that dispersion binds, as it does a large adsorbed molecule, far too high. This sort missed our check against the temperatures at which chlorosilanes and TiCl₄ begin to etch fluoride powders, which tests only an order. Over 17 cases, the energy of an atom's whole removal from one flat face in r²SCAN+rVV10 put 28 of 38 like pairs (74%) in the measured order, where the mark was 75% and chance gives 50%. Those cases rest on seven slabs, and no other ligand or sort of surface was tested. With two or more ligands on the atom, one search alone can miss a far lower form. "], "members": [{"member": "amorphous HfO₂ with 6.7 F per nm²", "note": "[Hf with 1 Br] → [vacancy] + HfF₃Br. It starts from a rebuilt surface, 0.21 eV below the prepared one in r²SCAN+rVV10, in which the Hf atom has 5 F and 1 O as neighbours. An O and an F beside that atom have traded sites. Around the vacancy, 1 of the surface's own O has changed site. That state's energy includes this, on which the methods can differ much. The whole face can rebuild to a lower form. Its own record lists a doubt.", "r²SCAN+rVV10": 4.53, "HSE06-D3(BJ)": 4.43, "rev-vdW-DF2": 3.69, "RPBE": 1.92, "ωB97M-V": 4.69}, {"member": "chlorinated monoclinic HfO₂(-111), with 9.2 Cl per nm²", "note": "[Hf with 1 Br] → [vacancy] + HfCl₃Br. It starts from a rebuilt surface, 0.76 eV below the prepared one in r²SCAN+rVV10, in which the Hf atom has already come out onto the surface, 3.2 Å from its site, and has 5 Cl and 1 O as neighbours. Some O and Cl have also changed sites. Around the vacancy, 1 of the surface's own O has changed site. That state's energy includes this, on which the methods can differ much. Its own record lists a doubt.", "r²SCAN+rVV10": 2.27, "HSE06-D3(BJ)": 2.57, "rev-vdW-DF2": 1.83, "RPBE": -0.04, "ωB97M-V": 2.53}, {"member": "fluorinated monoclinic HfO₂(-111), with 18.3 F per nm²", "note": "[Hf with 1 Br] → [vacancy] + HfF₃Br. It starts from a rebuilt surface, 1.19 eV below the prepared one in r²SCAN+rVV10, in which the Hf atom has already come out onto the surface, 6.3 Å from its site, and has 6 F as neighbours. An O and an F have also traded sites 8 Å from that atom, which gives 0.2 eV of that gain. The whole face can rebuild to a lower form. Its own record lists a doubt.", "r²SCAN+rVV10": 2.73, "HSE06-D3(BJ)": 2.6, "rev-vdW-DF2": 2.14, "RPBE": 0.9, "ωB97M-V": 2.84}], "agreement": {"margin": 0.03, "all methods but RPBE": {"on_each_member's_sign": {"agree": 3, "disagree": 0}, "on_each_pair's_order": {"agree": 2, "disagree": 0, "too_close_to_tell": 1}}, "all methods": {"on_each_member's_sign": {"agree": 2, "disagree": 1}, "on_each_pair's_order": {"agree": 2, "disagree": 0, "too_close_to_tell": 1}}, "HSE06-D3(BJ) against r²SCAN+rVV10": {"on_each_member's_sign": {"agree": 3, "disagree": 0}, "on_each_pair's_order": {"agree": 2, "disagree": 0, "too_close_to_tell": 1}, "mean_difference": 0.0233, "mean_absolute_difference_as_percent_of_the_mean_size": 5.6, "mean_absolute_difference_in_changes_between_members_as_percent_of_their_mean_size": 19.0}, "rev-vdW-DF2 against r²SCAN+rVV10": {"on_each_member's_sign": {"agree": 3, "disagree": 0}, "on_each_pair's_order": {"agree": 3, "disagree": 0}, "mean_difference": -0.623, "mean_absolute_difference_as_percent_of_the_mean_size": 19.6, "mean_absolute_difference_in_changes_between_members_as_percent_of_their_mean_size": 17.7}, "ωB97M-V against r²SCAN+rVV10": {"on_each_member's_sign": {"agree": 3, "disagree": 0}, "on_each_pair's_order": {"agree": 3, "disagree": 0}, "mean_difference": 0.177, "mean_absolute_difference_as_percent_of_the_mean_size": 5.6, "mean_absolute_difference_in_changes_between_members_as_percent_of_their_mean_size": 6.6}, "RPBE against r²SCAN+rVV10": {"on_each_member's_sign": {"agree": 2, "disagree": 1}, "on_each_pair's_order": {"agree": 3, "disagree": 0}, "mean_difference": -2.25, "mean_absolute_difference_as_percent_of_the_mean_size": 70.8, "mean_absolute_difference_in_changes_between_members_as_percent_of_their_mean_size": 34.5}}}, {"quantity": "the energy of the whole removal from this site, in eV", "methods_and_checks": ["A model of a step in thermal atomic layer etching. Materials and reagents are varied systematically, so this pair needn't be a known or workable etch. Each value is the energy of its equation's right side less the left, so a large positive one is a very unfavourable step. What isn't in square brackets is a gas. Each gas is the one written molecule, though some would condense or form dimers, as those of Al and Ga do strongly. Plane-wave PAW DFT, with no zero-point terms. Learned potentials proposed the structures, r²SCAN+rVV10 converged them, and any other method is a single point on those. RPBE has no dispersion term, so can put a state that dispersion binds, as it does a large adsorbed molecule, far too high. This sort missed our check against the temperatures at which chlorosilanes and TiCl₄ begin to etch fluoride powders, which tests only an order. Over 17 cases, the energy of an atom's whole removal from one flat face in r²SCAN+rVV10 put 28 of 38 like pairs (74%) in the measured order, where the mark was 75% and chance gives 50%. Those cases rest on seven slabs, and no other ligand or sort of surface was tested. With two or more ligands on the atom, one search alone can miss a far lower form. "], "members": [{"member": "amorphous HfO₂ with 6.7 F per nm²", "note": "[surface] + HBr → [vacancy] + HfF₃Br + HF. It starts from a rebuilt surface, 0.21 eV below the prepared one in r²SCAN+rVV10, in which the Hf atom has 5 F and 1 O as neighbours. An O and an F beside that atom have traded sites. Around the vacancy, 1 of the surface's own O has changed site. That state's energy includes this, on which the methods can differ much. The whole face can rebuild to a lower form. Its own record lists a doubt.", "r²SCAN+rVV10": 4.7, "HSE06-D3(BJ)": 4.37, "rev-vdW-DF2": 3.85, "RPBE": 2.18, "ωB97M-V": 4.84}, {"member": "chlorinated monoclinic HfO₂(-111), with 9.2 Cl per nm²", "note": "[surface] + HBr → [vacancy] + HfCl₃Br + HCl. It starts from a rebuilt surface, 0.76 eV below the prepared one in r²SCAN+rVV10, in which the Hf atom has already come out onto the surface, 3.2 Å from its site, and has 5 Cl and 1 O as neighbours. Some O and Cl have also changed sites. Around the vacancy, 1 of the surface's own O has changed site. That state's energy includes this, on which the methods can differ much. Its own record lists a doubt.", "r²SCAN+rVV10": 2.27, "HSE06-D3(BJ)": 2.51, "rev-vdW-DF2": 1.86, "RPBE": 0.03, "ωB97M-V": 2.52}, {"member": "fluorinated monoclinic HfO₂(-111), with 18.3 F per nm²", "note": "[surface] + HBr → [vacancy] + HfF₃Br + HF. It starts from a rebuilt surface, 1.19 eV below the prepared one in r²SCAN+rVV10, in which the Hf atom has already come out onto the surface, 6.3 Å from its site, and has 6 F as neighbours. An O and an F have also traded sites 8 Å from that atom, which gives 0.2 eV of that gain. The whole face can rebuild to a lower form. Its own record lists a doubt.", "r²SCAN+rVV10": 2.95, "HSE06-D3(BJ)": 2.69, "rev-vdW-DF2": 2.41, "RPBE": 1.24, "ωB97M-V": 3.04}], "agreement": {"margin": 0.03, "all methods but RPBE": {"on_each_member's_sign": {"agree": 3, "disagree": 0}, "on_each_pair's_order": {"agree": 3, "disagree": 0}}, "all methods": {"on_each_member's_sign": {"agree": 2, "disagree": 0, "too_close_to_tell": 1}, "on_each_pair's_order": {"agree": 3, "disagree": 0}}, "HSE06-D3(BJ) against r²SCAN+rVV10": {"on_each_member's_sign": {"agree": 3, "disagree": 0}, "on_each_pair's_order": {"agree": 3, "disagree": 0}, "mean_difference": -0.117, "mean_absolute_difference_as_percent_of_the_mean_size": 8.4, "mean_absolute_difference_in_changes_between_members_as_percent_of_their_mean_size": 23.5}, "rev-vdW-DF2 against r²SCAN+rVV10": {"on_each_member's_sign": {"agree": 3, "disagree": 0}, "on_each_pair's_order": {"agree": 3, "disagree": 0}, "mean_difference": -0.6, "mean_absolute_difference_as_percent_of_the_mean_size": 18.1, "mean_absolute_difference_in_changes_between_members_as_percent_of_their_mean_size": 18.1}, "ωB97M-V against r²SCAN+rVV10": {"on_each_member's_sign": {"agree": 3, "disagree": 0}, "on_each_pair's_order": {"agree": 3, "disagree": 0}, "mean_difference": 0.16, "mean_absolute_difference_as_percent_of_the_mean_size": 4.8, "mean_absolute_difference_in_changes_between_members_as_percent_of_their_mean_size": 6.6}, "RPBE against r²SCAN+rVV10": {"on_each_member's_sign": {"agree": 2, "disagree": 0, "too_close_to_tell": 1}, "on_each_pair's_order": {"agree": 3, "disagree": 0}, "mean_difference": -2.16, "mean_absolute_difference_as_percent_of_the_mean_size": 65.2, "mean_absolute_difference_in_changes_between_members_as_percent_of_their_mean_size": 33.3}}}, {"quantity": "the energy to take up the last ligand from another reagent, in eV", "methods_and_checks": ["A model of a step in thermal atomic layer etching. Materials and reagents are varied systematically, so this pair needn't be a known or workable etch. Each value is the energy of its equation's right side less the left, so a large positive one is a very unfavourable step. What isn't in square brackets is a gas. Each gas is the one written molecule, though some would condense or form dimers, as those of Al and Ga do strongly. Plane-wave PAW DFT, with no zero-point terms. Learned potentials proposed the structures, r²SCAN+rVV10 converged them, and any other method is a single point on those. RPBE has no dispersion term, so can put a state that dispersion binds, as it does a large adsorbed molecule, far too high. This sort missed our check against the temperatures at which chlorosilanes and TiCl₄ begin to etch fluoride powders, which tests only an order. Over 17 cases, the energy of an atom's whole removal from one flat face in r²SCAN+rVV10 put 28 of 38 like pairs (74%) in the measured order, where the mark was 75% and chance gives 50%. Those cases rest on seven slabs, and no other ligand or sort of surface was tested. With two or more ligands on the atom, one search alone can miss a far lower form. "], "members": [{"member": "amorphous HfO₂ with 6.7 F per nm²", "note": "[surface] + SiBr₄ → [Hf with 1 Br] + SiFBr₃. It starts from a rebuilt surface, 0.21 eV below the prepared one in r²SCAN+rVV10, in which the Hf atom has 5 F and 1 O as neighbours. An O and an F beside that atom have traded sites. The whole face can rebuild to a lower form. Its own record lists a doubt.", "r²SCAN+rVV10": -0.38, "HSE06-D3(BJ)": -0.46, "rev-vdW-DF2": -0.32, "RPBE": -0.2, "ωB97M-V": -0.39}, {"member": "fluorinated monoclinic HfO₂(-111), with 18.3 F per nm²", "note": "[surface] + SiBr₄ → [Hf with 1 Br] + SiFBr₃. It starts from a rebuilt surface, 1.19 eV below the prepared one in r²SCAN+rVV10, in which the Hf atom has already come out onto the surface, 6.3 Å from its site, and has 6 F as neighbours. An O and an F have also traded sites 8 Å from that atom, which gives 0.2 eV of that gain. The whole face can rebuild to a lower form. Its own record lists a doubt.", "r²SCAN+rVV10": -0.33, "HSE06-D3(BJ)": -0.31, "rev-vdW-DF2": -0.21, "RPBE": -0.11, "ωB97M-V": -0.33}], "agreement": {"margin": 0.03, "all methods but RPBE": {"on_each_member's_sign": {"agree": 2, "disagree": 0}, "on_each_pair's_order": {"agree": 1, "disagree": 0}}, "all methods": {"on_each_member's_sign": {"agree": 2, "disagree": 0}, "on_each_pair's_order": {"agree": 1, "disagree": 0}}, "HSE06-D3(BJ) against r²SCAN+rVV10": {"on_each_member's_sign": {"agree": 2, "disagree": 0}, "on_each_pair's_order": {"agree": 1, "disagree": 0}, "mean_difference": -0.03, "mean_absolute_difference_as_percent_of_the_mean_size": 14.1, "mean_absolute_difference_in_changes_between_members_as_percent_of_their_mean_size": 200.0}, "rev-vdW-DF2 against r²SCAN+rVV10": {"on_each_member's_sign": {"agree": 2, "disagree": 0}, "on_each_pair's_order": {"agree": 1, "disagree": 0}, "mean_difference": 0.09, "mean_absolute_difference_as_percent_of_the_mean_size": 25.4, "mean_absolute_difference_in_changes_between_members_as_percent_of_their_mean_size": 120.0}, "ωB97M-V against r²SCAN+rVV10": {"on_each_member's_sign": {"agree": 2, "disagree": 0}, "on_each_pair's_order": {"agree": 1, "disagree": 0}, "mean_difference": -0.005, "mean_absolute_difference_as_percent_of_the_mean_size": 1.4, "mean_absolute_difference_in_changes_between_members_as_percent_of_their_mean_size": 20.0}, "RPBE against r²SCAN+rVV10": {"on_each_member's_sign": {"agree": 2, "disagree": 0}, "on_each_pair's_order": {"agree": 1, "disagree": 0}, "mean_difference": 0.2, "mean_absolute_difference_as_percent_of_the_mean_size": 56.3, "mean_absolute_difference_in_changes_between_members_as_percent_of_their_mean_size": 80.0}}}, {"quantity": "the energy of the whole removal from this site by that reagent, in eV", "methods_and_checks": ["A model of a step in thermal atomic layer etching. Materials and reagents are varied systematically, so this pair needn't be a known or workable etch. Each value is the energy of its equation's right side less the left, so a large positive one is a very unfavourable step. What isn't in square brackets is a gas. Each gas is the one written molecule, though some would condense or form dimers, as those of Al and Ga do strongly. Plane-wave PAW DFT, with no zero-point terms. Learned potentials proposed the structures, r²SCAN+rVV10 converged them, and any other method is a single point on those. RPBE has no dispersion term, so can put a state that dispersion binds, as it does a large adsorbed molecule, far too high. This sort missed our check against the temperatures at which chlorosilanes and TiCl₄ begin to etch fluoride powders, which tests only an order. Over 17 cases, the energy of an atom's whole removal from one flat face in r²SCAN+rVV10 put 28 of 38 like pairs (74%) in the measured order, where the mark was 75% and chance gives 50%. Those cases rest on seven slabs, and no other ligand or sort of surface was tested. With two or more ligands on the atom, one search alone can miss a far lower form. "], "members": [{"member": "amorphous HfO₂ with 6.7 F per nm²", "note": "[surface] + SiBr₄ → [vacancy] + HfF₃Br + SiFBr₃. It starts from a rebuilt surface, 0.21 eV below the prepared one in r²SCAN+rVV10, in which the Hf atom has 5 F and 1 O as neighbours. An O and an F beside that atom have traded sites. Around the vacancy, 1 of the surface's own O has changed site. That state's energy includes this, on which the methods can differ much. The whole face can rebuild to a lower form. Its own record lists a doubt.", "r²SCAN+rVV10": 4.15, "HSE06-D3(BJ)": 3.97, "rev-vdW-DF2": 3.37, "RPBE": 1.73, "ωB97M-V": 4.3}, {"member": "fluorinated monoclinic HfO₂(-111), with 18.3 F per nm²", "note": "[surface] + SiBr₄ → [vacancy] + HfF₃Br + SiFBr₃. It starts from a rebuilt surface, 1.19 eV below the prepared one in r²SCAN+rVV10, in which the Hf atom has already come out onto the surface, 6.3 Å from its site, and has 6 F as neighbours. An O and an F have also traded sites 8 Å from that atom, which gives 0.2 eV of that gain. The whole face can rebuild to a lower form. Its own record lists a doubt.", "r²SCAN+rVV10": 2.4, "HSE06-D3(BJ)": 2.29, "rev-vdW-DF2": 1.93, "RPBE": 0.78, "ωB97M-V": 2.51}], "agreement": {"margin": 0.03, "all methods but RPBE": {"on_each_member's_sign": {"agree": 2, "disagree": 0}, "on_each_pair's_order": {"agree": 1, "disagree": 0}}, "all methods": {"on_each_member's_sign": {"agree": 2, "disagree": 0}, "on_each_pair's_order": {"agree": 1, "disagree": 0}}, "HSE06-D3(BJ) against r²SCAN+rVV10": {"on_each_member's_sign": {"agree": 2, "disagree": 0}, "on_each_pair's_order": {"agree": 1, "disagree": 0}, "mean_difference": -0.145, "mean_absolute_difference_as_percent_of_the_mean_size": 4.4, "mean_absolute_difference_in_changes_between_members_as_percent_of_their_mean_size": 4.0}, "rev-vdW-DF2 against r²SCAN+rVV10": {"on_each_member's_sign": {"agree": 2, "disagree": 0}, "on_each_pair's_order": {"agree": 1, "disagree": 0}, "mean_difference": -0.625, "mean_absolute_difference_as_percent_of_the_mean_size": 19.1, "mean_absolute_difference_in_changes_between_members_as_percent_of_their_mean_size": 17.7}, "ωB97M-V against r²SCAN+rVV10": {"on_each_member's_sign": {"agree": 2, "disagree": 0}, "on_each_pair's_order": {"agree": 1, "disagree": 0}, "mean_difference": 0.13, "mean_absolute_difference_as_percent_of_the_mean_size": 4.0, "mean_absolute_difference_in_changes_between_members_as_percent_of_their_mean_size": 2.3}, "RPBE against r²SCAN+rVV10": {"on_each_member's_sign": {"agree": 2, "disagree": 0}, "on_each_pair's_order": {"agree": 1, "disagree": 0}, "mean_difference": -2.02, "mean_absolute_difference_as_percent_of_the_mean_size": 61.7, "mean_absolute_difference_in_changes_between_members_as_percent_of_their_mean_size": 45.7}}}]}